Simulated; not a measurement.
{"formula": "Al5Sb3Te3", "space_group": "Pmm2", "property": "second-order optical susceptibility", "method": {"name": "r²SCAN perturbation theory to third order, for the electrons at low frequency with the ions held, on the structure from r²SCAN+rVV10", "program": "The DFT code, with our own scripts for the figures over directions", "known_error": "In our tests on CdTe, ZnGeP₂, GaAs and ZnO, whose gaps in r²SCAN are under 1.5 eV, the largest entries were 1.2, 1.2, 1.35 and 3.2 times those measured with infrared light (ZnO's by Zu et al., arXiv:2304.14532), and a smaller entry was far rougher."}, "notes": ["The response has local fields but no excitons, and keeps r²SCAN's own gap, which is about 1.2 eV on its k-mesh, though a mesh can miss the band edges.", "d is half of χ⁽²⁾, in Voigt's notation with x, y and z along a, b and c. Symmetry, and Kleinman's at low frequency, gives the entries that aren't listed, and all change sign in the inverted crystal.", "A powder's d is Kurtz and Perry's root mean square over orientations, which ignores phase matching. The largest d is a size, without its sign.", "The values leave out spin–orbit coupling.", "The remaining notes are on the crystal's structure and ground state.", "Without spin–orbit coupling, a narrow gap in r²SCAN+rVV10 of a compound of Sb, Te, Hg or Tl can be too wide as well as too narrow."], "structure": {"cell": {"a": 4.283, "b": 12.847, "c": 6.114}, "sites": [["Al", "1a", 0, 0, 0], ["Al", "2g", 0, 0.342, 0.0114], ["Al", "2h", 0.5, 0.1699, 0.5034], ["Sb", "1c", 0.5, 0, 0.2555], ["Sb", "2g", 0, 0.1724, 0.7588], ["Te", "1b", 0, 0.5, 0.757], ["Te", "2h", 0.5, 0.3457, 0.2786]], "relaxed_in": "r²SCAN+rVV10", "starting_structure": "a calculated one from the Alexandria database"}, "values": {"powder_d_pm_per_V": 40.5, "largest_d_with_pump_and_harmonic_polarised_alike_pm_per_V": 59.6, "light_polarised_for_that_d": "at θ = 53° from z and φ = 0° from x", "d_pm_per_V": {"d31": 49.3, "d32": -45.5, "d33": 13.0}, "refractive_indices_for_light_polarised": {"along a": 2.914, "along b": 2.919, "along c": 2.908}, "miller_ratio_pm_per_V": 0.096}, "ground_state": {"method": "r²SCAN+rVV10", "program": "dft", "energy_above_hull_meV_per_atom": 7, "magnetic_order": "none"}, "notes_on_the_results": {"notes": ["Miller's ratio is the powder's d over the cube of the mean linear susceptibility. The run bounds its own numerical error at 0.02 pm/V in an entry of d."]}, "run_times": {"this_property": ["r²SCAN DFPT Raman tensors and χ⁽²⁾ with their ground state (11 atoms, 48 k-points, 585-point k-mesh for the density and further k-points of its own for the field's response): 7.8 min on 16 vCPUs (AMD EPYC)."]}}